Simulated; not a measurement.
{"formula": "MgVCrO4", "space_group": "I4_1/a", "property": "random alloy", "of": {"alloy": "Mg(V1-xCrx)2O4", "x": 0.5}, "method": {"name": "r²SCAN+U (U = 1 eV on Cr and 1 eV on V) on a special quasirandom cell of 56 atoms, at 0 K and without the entropy of mixing; the gap is HSE06's without spin–orbit coupling, from that cell's highest filled level to its lowest empty one", "program": "The DFT code, and icet 4.0 for the arrangement", "known_error": "In our tests on 44 magnetic insulators of 3d metals, HSE06 missed the measured gap, mostly an edge of absorption, by 0.7 eV on average, and was usually too wide."}, "notes": ["The gap is that of one small arrangement, whose outermost levels may lie on a few atoms, so it can differ in a larger cell.", "r²SCAN+U can choose the wrong magnetic order for an end member, or give one to a crystal that really has none.", "The distances are means over each shared site's 6 nearest atoms.", "The formation energy is relative to hcp Mg, Cr's fitted energy, V's fitted energy and O₂'s fitted energy."], "values": {"band_gap_eV": 2.91, "mixing_energy_meV_per_atom": 5.3, "interaction_parameter_eV_per_shared_site": 0.075, "formation_energy_eV_per_atom": -2.655, "net_spin_moment_μB_per_atom": 0.0, "mean_sizes_of_spin_moments_in_atomic_spheres_μB": {"Cr": 2.43, "V": 1.51}, "density_g_per_cm3": 4.3, "volume_Å3_per_atom": 10.54, "volume_above_vegards_law_percent": 0.1, "mean_nearest_neighbour_distances_Å": {"V–O": 2.03, "Cr–O": 2.0}}, "structure": {"origin_choice": 2, "cell": {"a": 5.94, "c": 8.368}, "sites": [["Mg", "4a", 0, 0.25, 0.125], [{"V": 0.5, "Cr": 0.5}, "8d", 0, 0, 0.5], ["O", "16f", 0.0041, 0.02, 0.7388]], "relaxed_in": "r²SCAN+U", "starting_structure": "one between the relaxed MgV2O4 and MgCr2O4, both begun in the structure of MgV2O4, which is a measured one from the Crystallography Open Database"}, "ground_state": {"method": "r²SCAN+U", "program": "dft", "energy_above_hull_meV_per_atom": 5}, "notes_on_the_results": {"notes": ["The cell's spins were started in the antiferromagnetic order that was found for MgCr2O4, with its ions' orbitals filled as in the end members. No other start was tried, so a lower state may exist, and a real alloy's spins may be disordered. The mixing energy is taken from each end member's own lowest state, which for MgV2O4 is antiferromagnetic.", "The structure is the supercell's average, in MgV2O4's symmetry, and the atoms lie up to 0.05 Å from its sites. A learned potential took the relaxation's first steps, and DFT finished it.", "Another structure of this formula, one from the Materials Project in space group Imma, is level with the crystal, and has nearly the same volume."]}, "run_times": {"this_property": ["r²SCAN+U single point (14 atoms, 4×4×4 k-mesh, spin-polarised): 11 s on 4 vCPUs (AMD EPYC).", "r²SCAN+U search for the lowest filling of the orbitals, 3 runs (spin-polarised, light settings): from 22 s (28 atoms, 8 k-points) to 4.5 min (14 atoms, 16 k-points) on 4 vCPUs (AMD EPYC), summing to 6.6 min.", "r²SCAN+U single point, 14 runs: from 6 s (14 atoms, 4×4×4 k-mesh, light settings) to 37 s (14 atoms, 4×4×4 k-mesh, spin-polarised) on 4 vCPUs (AMD EPYC), summing to 4.5 min.", "r²SCAN+U single point, 2 runs (28 atoms, 32 k-points, spin-polarised, light settings): 10 s each on 16 vCPUs (AMD EPYC).", "r²SCAN+U relaxation (14 atoms, 4×4×4 k-mesh, spin-polarised, 7 steps): 19 s on 4 vCPUs (AMD EPYC).", "r²SCAN+U relaxation, 5 runs (spin-polarised): from 8 s (14 atoms, 288 k-points, 2 steps) to 26 s (28 atoms, 36 k-points, 8 steps) on 16 vCPUs, summing to 83 s.", "r²SCAN+U single point with band energies, 2 runs (28 atoms, 144 k-points, spin-polarised): 22 s (bands at 53 k-points) and 26 s (bands at 25 k-points) on 16 vCPUs (AMD EPYC).", "The learned potential PET-OMat, first guess at the structure, which DFT may not use (28 atoms): 11 s on 4 vCPUs (AMD EPYC).", "r²SCAN+U single point, 11 runs (28 atoms): from 11 s (36 k-points, light settings) to 29 s (36 k-points, spin-polarised, light settings) on 4 vCPUs (Intel Xeon), summing to 4.2 min.", "r²SCAN+U single point, 19 runs (spin-polarised): from 8 s (28 atoms, 36 k-points, light settings) to 7.9 min (56 atoms, 96 k-points) on 16 vCPUs (Intel Xeon), summing to 13 min.", "r²SCAN+U relaxation, 7 runs (spin-polarised): from 22 s (28 atoms, 36 k-points, 4 steps) to 2.7 min (56 atoms, 3×3×3 k-mesh, 3 steps) on 16 vCPUs (Intel Xeon), summing to 6.7 min.", "r²SCAN+U single point with band energies, 5 runs (spin-polarised): from 22 s (28 atoms, 150 k-points, bands at 23 k-points) to 9.9 min (56 atoms, 96 k-points, bands at 97 k-points) on 16 vCPUs, summing to 18 min.", "The learned potential PET-OMat, relaxations of the shaken end members, with the choice of their supercell (56 atoms): 26 s on 4 vCPUs (AMD EPYC).", "icet and the learned potential PET-OMat, search for a special quasirandom structure, and its relaxation to start DFT from (56 atoms): 32 s on 4 vCPUs (AMD EPYC).", "r²SCAN+U relaxation, unconverged (56 atoms, 3×3×3 k-mesh, spin-polarised, 6 steps): 8.0 min on 16 vCPUs (Intel Xeon).", "HSE06 single point with band energies (56 atoms, 18 k-points, bands at 1 k-point, spin-polarised): 10 min on 32 vCPUs (Intel Xeon).", "Together these used 20 vCPU-hours.", "Its runs, timed or not, include those on its pure end members."]}}